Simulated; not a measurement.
{"film": "amorphous In–Ga–Zn oxide (In:Ga:Zn = 2:1:2)", "defect": "one added H", "method": "Plane-wave PAW DFT in VASP 6.6.1, with the potentials In_d, Ga_d_GW, Zn, O and H, at 450 eV, in a periodic amorphous cell of about 72 metal atoms, made self-consistent at the one k-point (¼, ¼, ¼). Each run begins with a rough one in PBEsol, which in a charged cell gives a BRMIX warning, as it starts from neutral atoms. Every run is a single point at a structure that r²SCAN relaxed in our DFT code, in a cell that a learned potential had quenched. A defect's structure is a minimum from a search about one site. It needn't be the lowest there, nor its charge the stable one. The cell has one defect for about 100 O, and a uniform background cancels any charge. Its O are matched to the perfect film's by the least movement, which also names any vacant site, and a distance from the defect is from the nearest of that site and its H. r²SCAN and LAK are meta-GGAs, and HSE06 is a screened hybrid. A shift is a core electron's binding energy, as XPS sees it, less its element's mean in the perfect cell. An initial-state shift has no hole, and is that of the depth of r²SCAN's 1s level, for the metals too. A shift with the hole comes from the cost in total energy of taking an electron from one atom's O 1s, In 3d, Ga 2p or Zn 2p shell and out of the cell, while the valence electrons relax, without spin, and the atoms and the other core electrons are held. That cost less the 1s level's depth is set against its mean over eight O, or two atoms of that metal, drawn at random from the perfect cell, and the difference is added to the initial-state shift. A defect's cell is aligned with the perfect one on the levels of the half of the atoms that lie furthest from the defect. The atoms described are any hydroxyl's O, the nearest metal to any H on metal and, where electrons are trapped, the nearby metal or pair of metals whose spheres gain most s electrons in r²SCAN. Beside an H, those must also match the metals that hold the electrons in our DFT code. If that leaves no O or no metal, the most changed one is added, which is that within 4 Å whose 1s level the defect moves most, up or down. In, Ga and Zn count as bonded to O within 2.65, 2.35 and 2.5 Å, and to H within 2.45, 2.2 and 2.25, and H to O within 1.3.", "film's_making": "The film is modelled by 7 cubic, periodic and stoichiometric cells of 161 atoms, with no surface and no hydrogen of their own. A learned potential cooled each from a melt, at 10 K/ps from 1,900 to 700 K, at no pressure. 1 more of this film's cells was dropped for beginning to crystallise. r²SCAN relaxed the cells to zero pressure, though a cube keeps a shear stress of about 1 GPa, and aged them: it put a vacancy (neutral, and +2) or a proton at each O, or a hydride beside each metal atom, relaxed, undid that and relaxed again, and kept any form that was over 0.04 eV lower with no O–O or metal–metal bond. A wider search can still find lower ones. A sputtered or ALD film isn't made so, and its structure may differ.", "known_errors": "An initial-state shift can have the wrong sign beside a defect: in our first 450 or so defects, r²SCAN's hole added 0.4 to 1.0 eV at a hydroxyl, and took 0.3 to 1.0 eV from a metal with trapped electrons, 0.2 ± 0.1 from a hydride's metal and 0.1 ± 0.2 from an O beside a vacancy. Beside a charged defect that was alone, with no free carriers, the shifts would be roughly 0.2 eV higher for each positive charge and lower for each negative one, which can be 100% of them, and that isn't added. The few drawn atoms leave the zero of the shifts with a hole unsure by about 0.04 eV, or 8% of a shift of 0.5 eV. In five defects' cells, a cutoff of 600 eV or four k-points moved r²SCAN's shifts by at most 0.01 eV, or 2% of their mean size. Between gases, such shifts were within about 5% of those of PySCF with all electrons, though each metal had only two or three gases. No larger cell was tried, and no second code has repeated a film.", "lab_check": "Against hydroxyls' measured O 1s shifts in eight crystalline hydroxides and oxyhydroxides, r²SCAN's were 14% (0.16 eV) off on average, mostly too small, which passes our bar of 25%. LAK's and HSE06's were 12% off. In amorphous InGaZnO₄, ZnGa₂O₄ and ZnAl₂O₄, seven separations of O 1s from a metal's line, less the same in that metal's own oxide, were 92% (0.23 eV) off in r²SCAN, which misses that bar, though the sources themselves scatter by 0.1 to 0.3 eV. The shifts of metal–metal bonds in GaSe and InSe had the right sign and were 33% too small, but are too few for a test. No shift at a vacancy or a hydride was checked.", "series": "XPS shifts: added H atoms in amorphous In–Ga–Zn oxide (In:Ga:Zn = 2:1:2)", "cell": {"name": "cell 3, site 115", "atoms_with_no_defect": "In28 Ga14 Zn28 O91", "side_Å": 12.62, "film's_density_g/cm³": 6.03}, "charge": "−1", "hydrogen_is": "a hydroxyl", "atoms_within_4_Å_of_the_defect_or_described_below,_by_their_numbers_in_this_cell,_xyz_in_Å": "H 161: 0.00 0.00 0.00; O 120: 0.39 0.37 -0.81; In 2: 0.62 2.53 -0.42; In 17: -1.29 0.22 -2.29; Zn 66: -0.23 -1.64 2.15; O 105: -1.39 -1.81 -1.57; O 156: -1.28 -0.09 2.46; O 76: 1.27 1.89 1.59; Zn 59: 2.57 -1.08 -0.06; O 144: 1.81 -1.29 1.77; Zn 51: -0.46 1.69 2.40; O 112: -1.36 2.68 0.83; O 139: -2.92 0.92 -1.03; Zn 50: 2.68 0.53 1.90; O 133: -0.37 -3.26 1.01; O 115: -0.90 2.49 -2.22; O 121: 2.05 -2.75 -0.95; In 1: 0.02 -3.52 -0.98; O 148: 2.76 2.38 -0.78; O 101: 0.22 -0.33 -3.70; O 79: 3.22 -0.56 -1.88; In 21: 1.77 -1.50 -3.00; In 18: -3.29 1.75 0.84; In 3: 1.21 5.37 -0.32", "about_this_form": ["A wider search in r²SCAN has since found a lower form at this site and charge.", "In r²SCAN this form's highest filled level lies over the conduction edge or within 0.3 eV of it, so in a larger cell the band may take its electrons.", "Its H is bonded as at charge +1, and metals nearby trap the two further electrons. Except in Ga-rich films with no In, such forms nearly always lie over their site's form at +1 in HSE06, even with the Fermi level at the conduction edge.", "The film doesn't go back once this defect is undone, so its changes include a lasting rearrangement."], "atoms": [{"line": "O 1s of atom 120", "is": "a hydroxyl's O", "neighbours_(and_how_many_O_each_metal_has)": "In at 2.21 Å (5 O), In at 2.25 Å (6 O); H at 0.968 Å", "from_the_defect_Å": 0.97, "in_the_perfect_film": "Zn at 1.95 Å (4 O), In at 2.09 Å (6 O), In at 2.20 Å (6 O)", "moved_from_there_Å": 0.23, "initial-state_shift_in_r²SCAN_eV": 0.6, "of_which_the_change_from_the_perfect_film_eV": 1.24, "shift_with_the_hole_eV": {"r²SCAN": 1.23, "LAK": 1.39, "HSE06": 1.25}}, {"line": "In 3d of atom 3", "is": "a metal with a share of the trapped electrons", "neighbours": "O at 2.16, 2.18, 2.32 and 2.36 Å; nearest metal In at 2.90 Å", "from_the_defect_Å": 5.51, "in_the_perfect_film": "O at 2.09, 2.11, 2.21, 2.25, 2.31 and 2.61 Å; nearest metal Zn at 3.11 Å", "moved_from_there_Å": 1.05, "s_electrons_gained_in_r²SCAN": 0.17, "initial-state_shift_in_r²SCAN_eV": 0.32, "of_which_the_change_from_the_perfect_film_eV": -0.1, "shift_with_the_hole_eV": {"r²SCAN": -0.33, "LAK": -0.37, "HSE06": -0.38}}, {"line": "In 3d of atom 2", "is": "a metal with a share of the trapped electrons", "neighbours": "O at 2.18, 2.21, 2.21, 2.34 and 2.36 Å; nearest metal In at 2.90 Å", "from_the_defect_Å": 2.64, "in_the_perfect_film": "O at 2.09, 2.17, 2.20, 2.22, 2.28 and 2.40 Å; nearest metal Ga at 3.00 Å", "moved_from_there_Å": 0.21, "s_electrons_gained_in_r²SCAN": 0.08, "initial-state_shift_in_r²SCAN_eV": 0.06, "of_which_the_change_from_the_perfect_film_eV": 0.14, "shift_with_the_hole_eV": {"r²SCAN": -0.47, "LAK": -0.53, "HSE06": -0.55}}], "other_atoms_within_4_Å": {"columns": "the atom (and its neighbours), its distance from the defect in Å, its initial-state shift in r²SCAN, and the change in that from the perfect film, in eV", "rows": ["In 17 (6 O) 2.64 -0.27 0.24", "Zn 66 (4 O) 2.72 -0.32 0.14", "O 105 (In2Ga) 2.77 -0.41 0.09", "O 156 (Zn3) 2.78 -0.34 0.04", "O 76 (InZn3) 2.78 -0.33 -0.33", "Zn 59 (4 O) 2.79 0.46 0.35", "O 144 (InZn3) 2.84 0.04 0.14", "Zn 51 (4 O) 2.97 -0.03 -0.14", "O 112 (In3Zn) 3.12 0.00 -0.12", "O 139 (In3Zn) 3.23 -0.08 0.00", "Zn 50 (4 O) 3.33 0.12 0.05", "O 133 (In2Zn) 3.43 -0.27 0.11", "O 115 (In3Ga) 3.45 0.16 0.18", "O 121 (In2Zn2) 3.56 0.14 0.34", "In 1 (6 O) 3.65 0.00 0.39", "O 148 (In2Zn, was In2GaZn) 3.72 -0.56 -1.02", "O 101 (In3) 3.73 -0.04 0.11", "O 79 (In3Zn) 3.77 0.26 0.11", "In 21 (5 O) 3.79 0.32 0.05", "In 18 (5 O) 3.82 -0.03 -0.02"]}, "initial-state_shifts_in_r²SCAN_of_the_cell's_90_O_other_than_a_hydroxyl's": {"mean_change_from_the_perfect_film_of_the_12_within_4_Å_eV": -0.03, "greatest_eV": {"here": 0.69, "at_the_same_sites_in_the_perfect_film": 0.59}, "number_over_+0.8_eV": {"here": 0, "at_the_same_sites_in_the_perfect_film": 0}}, "rough_addition_to_the_shifts_beside_the_defect_if_it_were_alone,_with_no_background_or_free_carriers,_as_a_point_charge_in_the_film's_calculated_static_permittivity_eV": -0.2, "mean_seconds_for_one_hole_on_16_vCPUs,_with_the_last_two_starting_from_r²SCAN's_orbitals": {"the start in PBEsol": 205, "r²SCAN": 407, "LAK": 560, "HSE06": 2897}, "run_times": ["r²SCAN ground state, with core levels and field gradients, in VASP, 2 runs (161 to 162 atoms): 518 to 564 s each on 16 vCPUs (AMD EPYC, Intel Xeon).", "single points with a core hole in r²SCAN, then LAK, then HSE06, in VASP, 3 runs (162 atoms): 3,544 to 4,694 s each on 16 vCPUs (AMD EPYC, Intel Xeon).", "LAK ground state, with core levels and field gradients, in VASP (162 atoms): 1,763 s on 16 vCPUs (AMD EPYC).", "HSE06 ground state, with core levels and field gradients, in VASP (162 atoms): 2,907 s on 16 vCPUs (Intel Xeon)."]}